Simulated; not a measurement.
{"film": "amorphous In–Ga oxide (In:Ga = 2:1)", "defect": "none", "method": "Plane-wave PAW DFT in VASP 6.6.1, with the potentials In_d, Ga_d_GW, Zn, O and H, at 450 eV, in a periodic amorphous cell of about 72 metal atoms, made self-consistent at the one k-point (¼, ¼, ¼). Each run begins with a rough one in PBEsol, which in a charged cell gives a BRMIX warning, as it starts from neutral atoms. Every run is a single point at a structure that r²SCAN relaxed in our DFT code, in a cell that a learned potential had quenched. The O K edge is the absorption of X-rays by one O's 1s electron, in the dipole approximation, as the mean of three polarisations. The cell is made self-consistent, without spin, with a whole 1s electron or half of one taken from that O and from the cell, in the meta-GGA r²SCAN or LAK. With that density held, the empty levels are found at four special k-points. A line's energy is its level, plus the cost in total energy of the whole hole in the same functional, plus one constant for each method, which puts crystalline ZnO's highest peak at 537.6 eV, the median of seven published spectra, which span 1.1 eV. Lines are Gaussians, 1 eV wide at half height, and there are no vibrations or excitations of a second electron. Everything is for 528 to 548 eV. The edge is where the cross-section first reaches 0.25 Mb, the mean energy is weighted by it, and a peak is a maximum that stands out by 3% of the highest. An initial-state shift is the depth of r²SCAN's 1s level with no hole, less the mean in the perfect cell. The O were drawn at random. In, Ga and Zn count as bonded to O within 2.65, 2.35 and 2.5 Å, and to H within 2.45, 2.2 and 2.25, and H to O within 1.3.", "film's_making": "The film is modelled by 8 cubic, periodic and stoichiometric cells of 180 atoms, with no surface and no hydrogen of their own. A learned potential cooled each from a melt, at 10 K/ps from 1,900 to 700 K, at no pressure. r²SCAN relaxed the cells to zero pressure, though a cube keeps a shear stress of about 1 GPa, and aged them: it put a vacancy (neutral, and +2) or a proton at each O, or a hydride beside each metal atom, relaxed, undid that and relaxed again, and kept any form that was over 0.04 eV lower with no O–O or metal–metal bond. A wider search can still find lower ones. A sputtered or ALD film isn't made so, and its structure may differ.", "known_errors": "At three sites in r²SCAN with a whole hole, a 3×3×3 mesh in place of the four k-points changed the cross-section by 1% on average, and moved the edge and peaks by at most 0.1 eV, though a faint peak can come or go. No larger cell was tried, and no second code has repeated a spectrum.", "lab_check": "Six measured peaks of crystalline β-Ga₂O₃, In₂O₃ and Mg(OH)₂ were compared with our nearest ones. On the scale that we had fixed beforehand, from the highest peaks of ZnO and MgO, r²SCAN's with a whole hole were 1.0 eV off on average, or 30% of the peaks' spacing, which misses our bar of 15%. That matched different peaks of MgO, so after seeing the spectra we set the scale here on ZnO alone. On it the miss is 0.5 eV (15%) with a whole hole in either functional, which is no fresh test. Half a hole does as well on the oxides, but gives no separate first peak in the hydroxide. The heights weren't checked, and we found no measured spectrum of a film like these or of a defect.", "series": "O K edges: perfect cells of amorphous In–Ga oxide (In:Ga = 2:1)", "cell": {"name": "cell 1", "atoms": "In48 Ga24 O108", "side_Å": 13.25, "film's_density_g/cm³": 6.44}, "atoms": [{"O": "atom 141", "neighbours_(and_how_many_O_each_metal_has)": "In at 2.08 Å (5 O), In at 2.15 Å (5 O), In at 2.15 Å (5 O), In at 2.42 Å (6 O)", "initial-state_shift_in_r²SCAN_eV": -0.04, "cross-section_in_Mb_at_every_0.5_eV_from_528_eV": {"r²SCAN, whole hole": "0.00 0.00 0.00 0.00 0.00 0.02 0.06 0.16 0.38 0.73 1.09 1.26 1.16 0.86 0.66 0.54 0.45 0.43 0.50 0.58 0.65 0.71 0.67 0.55 0.49 0.49 0.46 0.41 0.38 0.38 0.36 0.36 0.38 0.39 0.39 0.37 0.35 0.31 0.31 0.33 0.34"}, "peaks_in_eV_(and_Mb)": {"r²SCAN, whole hole": "533.5 (1.27), 538.6 (0.72), 544.6 (0.39)", "r²SCAN, half a hole": "533.7 (1.37), 538.3 (0.87)", "LAK, whole hole": "533.5 (1.24), 538.6 (0.67), 544.9 (0.39)"}, "edge_eV": {"r²SCAN, whole hole": 531.75, "r²SCAN, half a hole": 531.62, "LAK, whole hole": 531.71}, "mean_energy_eV": {"r²SCAN, whole hole": 538.28, "r²SCAN, half a hole": 538.37, "LAK, whole hole": 538.27}}, {"O": "atom 99", "neighbours_(and_how_many_O_each_metal_has)": "Ga at 1.90 Å (5 O), In at 2.03 Å (4 O), In at 2.04 Å (5 O)", "initial-state_shift_in_r²SCAN_eV": -0.13, "cross-section_in_Mb_at_every_0.5_eV_from_528_eV": {"r²SCAN, whole hole": "0.00 0.00 0.00 0.00 0.00 0.01 0.05 0.13 0.33 0.68 0.92 0.91 0.76 0.65 0.64 0.64 0.61 0.65 0.76 0.80 0.84 0.80 0.67 0.51 0.41 0.38 0.41 0.44 0.40 0.37 0.38 0.36 0.38 0.42 0.47 0.48 0.47 0.49 0.48 0.43 0.41"}, "peaks_in_eV_(and_Mb)": {"r²SCAN, whole hole": "533.2 (0.95), 538.0 (0.84), 541.5 (0.44), 546.6 (0.49)", "r²SCAN, half a hole": "533.4 (0.99), 538.4 (0.98), 541.0 (0.58), 546.3 (0.58)", "LAK, whole hole": "533.1 (0.93), 535.3 (0.65), 538.0 (0.80), 541.5 (0.43), 546.6 (0.48)"}, "edge_eV": {"r²SCAN, whole hole": 531.84, "r²SCAN, half a hole": 531.8, "LAK, whole hole": 531.79}, "mean_energy_eV": {"r²SCAN, whole hole": 538.87, "r²SCAN, half a hole": 539.05, "LAK, whole hole": 538.83}}, {"O": "atom 157", "neighbours_(and_how_many_O_each_metal_has)": "Ga at 1.89 Å (4 O), Ga at 1.89 Å (4 O), In at 2.27 Å (5 O), In at 2.47 Å (6 O)", "initial-state_shift_in_r²SCAN_eV": 1.0, "cross-section_in_Mb_at_every_0.5_eV_from_528_eV": {"r²SCAN, whole hole": "0.00 0.00 0.00 0.00 0.00 0.00 0.00 0.01 0.04 0.15 0.35 0.68 1.11 1.35 1.22 0.99 0.96 1.13 1.10 0.87 0.75 0.69 0.69 0.67 0.62 0.54 0.44 0.37 0.29 0.25 0.22 0.21 0.27 0.30 0.29 0.27 0.25 0.23 0.23 0.23 0.24"}, "peaks_in_eV_(and_Mb)": {"r²SCAN, whole hole": "534.5 (1.36), 536.7 (1.17), 544.5 (0.30)", "r²SCAN, half a hole": "534.8 (1.27), 536.7 (1.30), 544.3 (0.36)", "LAK, whole hole": "534.5 (1.33), 536.7 (1.16), 539.2 (0.67), 544.5 (0.30)"}, "edge_eV": {"r²SCAN, whole hole": 532.78, "r²SCAN, half a hole": 532.83, "LAK, whole hole": 532.75}, "mean_energy_eV": {"r²SCAN, whole hole": 538.14, "r²SCAN, half a hole": 538.5, "LAK, whole hole": 538.12}}, {"O": "atom 172", "neighbours_(and_how_many_O_each_metal_has)": "Ga at 1.91 Å (4 O), In at 2.11 Å (5 O), In at 2.17 Å (6 O), Ga at 2.19 Å (5 O)", "initial-state_shift_in_r²SCAN_eV": 0.21, "cross-section_in_Mb_at_every_0.5_eV_from_528_eV": {"r²SCAN, whole hole": "0.00 0.00 0.00 0.00 0.00 0.01 0.04 0.12 0.24 0.43 0.72 0.91 0.91 0.85 0.82 0.80 0.64 0.60 0.69 0.75 0.76 0.78 0.81 0.77 0.73 0.67 0.62 0.54 0.44 0.36 0.31 0.32 0.36 0.41 0.43 0.41 0.38 0.35 0.34 0.34 0.32"}, "peaks_in_eV_(and_Mb)": {"r²SCAN, whole hole": "533.7 (0.92), 539.0 (0.81), 545.0 (0.43)", "r²SCAN, half a hole": "533.6 (0.90), 535.2 (0.89), 537.2 (0.87), 539.6 (0.98), 545.0 (0.50)", "LAK, whole hole": "533.8 (0.89), 538.9 (0.77), 545.0 (0.41)"}, "edge_eV": {"r²SCAN, whole hole": 532.04, "r²SCAN, half a hole": 532.01, "LAK, whole hole": 532.02}, "mean_energy_eV": {"r²SCAN, whole hole": 538.74, "r²SCAN, half a hole": 539.0, "LAK, whole hole": 538.73}}, {"O": "atom 87", "neighbours_(and_how_many_O_each_metal_has)": "In at 2.12 Å (5 O), In at 2.20 Å (6 O), In at 2.31 Å (6 O), In at 2.33 Å (5 O)", "initial-state_shift_in_r²SCAN_eV": 0.12, "cross-section_in_Mb_at_every_0.5_eV_from_528_eV": {"r²SCAN, whole hole": "0.00 0.00 0.00 0.00 0.00 0.02 0.08 0.24 0.54 0.98 1.34 1.15 0.70 0.48 0.44 0.53 0.69 0.90 0.97 0.83 0.67 0.54 0.48 0.49 0.49 0.43 0.36 0.32 0.28 0.26 0.26 0.27 0.32 0.39 0.43 0.45 0.43 0.40 0.40 0.38 0.36"}, "peaks_in_eV_(and_Mb)": {"r²SCAN, whole hole": "533.1 (1.36), 536.9 (0.98), 545.6 (0.45)", "r²SCAN, half a hole": "533.0 (1.36), 537.0 (1.20), 539.6 (0.70), 545.2 (0.49)", "LAK, whole hole": "533.0 (1.31), 536.8 (0.93), 545.6 (0.46)"}, "edge_eV": {"r²SCAN, whole hole": 531.53, "r²SCAN, half a hole": 531.41, "LAK, whole hole": 531.49}, "mean_energy_eV": {"r²SCAN, whole hole": 538.2, "r²SCAN, half a hole": 538.26, "LAK, whole hole": 538.2}}, {"O": "atom 151", "neighbours_(and_how_many_O_each_metal_has)": "Ga at 1.86 Å (4 O), Ga at 1.92 Å (4 O), Ga at 1.95 Å (5 O)", "initial-state_shift_in_r²SCAN_eV": 0.66, "cross-section_in_Mb_at_every_0.5_eV_from_528_eV": {"r²SCAN, whole hole": "0.00 0.00 0.00 0.00 0.00 0.00 0.00 0.02 0.06 0.14 0.27 0.41 0.58 0.97 1.50 1.61 1.26 0.90 0.81 0.83 0.77 0.70 0.64 0.62 0.63 0.61 0.54 0.48 0.44 0.37 0.32 0.30 0.29 0.29 0.29 0.28 0.30 0.30 0.31 0.32 0.35"}, "peaks_in_eV_(and_Mb)": {"r²SCAN, whole hole": "535.3 (1.64)", "r²SCAN, half a hole": "535.7 (1.58), 537.5 (1.13), 540.1 (0.87)", "LAK, whole hole": "535.3 (1.62)"}, "edge_eV": {"r²SCAN, whole hole": 532.93, "r²SCAN, half a hole": 533.15, "LAK, whole hole": 532.91}, "mean_energy_eV": {"r²SCAN, whole hole": 538.61, "r²SCAN, half a hole": 539.06, "LAK, whole hole": 538.6}}, {"O": "atom 112", "neighbours_(and_how_many_O_each_metal_has)": "Ga at 1.83 Å (4 O), In at 2.12 Å (6 O), In at 2.18 Å (6 O)", "initial-state_shift_in_r²SCAN_eV": -0.36, "cross-section_in_Mb_at_every_0.5_eV_from_528_eV": {"r²SCAN, whole hole": "0.00 0.00 0.00 0.00 0.00 0.01 0.04 0.12 0.32 0.65 0.92 0.90 0.75 0.66 0.63 0.68 0.82 0.95 0.94 0.88 0.79 0.69 0.62 0.61 0.60 0.51 0.48 0.47 0.42 0.39 0.38 0.34 0.30 0.26 0.24 0.24 0.26 0.29 0.31 0.32 0.33"}, "peaks_in_eV_(and_Mb)": {"r²SCAN, whole hole": "533.2 (0.95), 536.6 (0.96)", "r²SCAN, half a hole": "533.2 (0.83), 536.9 (1.13), 539.3 (0.92)", "LAK, whole hole": "533.2 (0.91), 536.6 (0.92)"}, "edge_eV": {"r²SCAN, whole hole": 531.87, "r²SCAN, half a hole": 531.8, "LAK, whole hole": 531.86}, "mean_energy_eV": {"r²SCAN, whole hole": 538.29, "r²SCAN, half a hole": 538.62, "LAK, whole hole": 538.28}}, {"O": "atom 89", "neighbours_(and_how_many_O_each_metal_has)": "Ga at 1.91 Å (4 O), Ga at 1.92 Å (4 O), In at 2.24 Å (6 O), In at 2.26 Å (6 O)", "initial-state_shift_in_r²SCAN_eV": 0.89, "cross-section_in_Mb_at_every_0.5_eV_from_528_eV": {"r²SCAN, whole hole": "0.00 0.00 0.00 0.00 0.00 0.00 0.00 0.01 0.04 0.12 0.31 0.69 1.19 1.37 1.17 1.00 0.90 0.91 0.91 0.78 0.70 0.69 0.70 0.65 0.61 0.60 0.57 0.49 0.42 0.36 0.29 0.23 0.22 0.26 0.33 0.40 0.42 0.35 0.30 0.30 0.32"}, "peaks_in_eV_(and_Mb)": {"r²SCAN, whole hole": "534.4 (1.37), 536.7 (0.93), 545.8 (0.42)", "r²SCAN, half a hole": "534.9 (1.19), 536.7 (1.12), 545.5 (0.47)", "LAK, whole hole": "534.3 (1.34), 545.8 (0.41)"}, "edge_eV": {"r²SCAN, whole hole": 532.88, "r²SCAN, half a hole": 532.84, "LAK, whole hole": 532.85}, "mean_energy_eV": {"r²SCAN, whole hole": 538.57, "r²SCAN, half a hole": 538.91, "LAK, whole hole": 538.54}}], "mean_spectrum_of_those_atoms": {"cross-section_in_Mb_at_every_0.5_eV_from_528_eV": {"r²SCAN, whole hole": "0.00 0.00 0.00 0.00 0.00 0.01 0.03 0.10 0.24 0.48 0.74 0.86 0.90 0.90 0.89 0.85 0.79 0.81 0.83 0.79 0.74 0.70 0.66 0.61 0.57 0.53 0.49 0.44 0.38 0.34 0.31 0.30 0.31 0.34 0.36 0.36 0.36 0.34 0.33 0.33 0.33", "r²SCAN, half a hole": "0.00 0.00 0.00 0.00 0.01 0.03 0.06 0.13 0.26 0.48 0.70 0.83 0.84 0.84 0.89 0.90 0.90 0.96 1.01 0.98 0.92 0.89 0.85 0.81 0.77 0.71 0.65 0.58 0.50 0.43 0.38 0.37 0.39 0.40 0.42 0.42 0.40 0.39 0.38 0.37 0.38", "LAK, whole hole": "0.00 0.00 0.00 0.00 0.00 0.01 0.04 0.11 0.25 0.49 0.74 0.85 0.89 0.89 0.87 0.83 0.77 0.79 0.81 0.75 0.70 0.66 0.62 0.57 0.54 0.51 0.47 0.43 0.38 0.34 0.31 0.30 0.31 0.34 0.35 0.36 0.35 0.34 0.33 0.33 0.33"}, "peaks_in_eV_(and_Mb)": {"r²SCAN, whole hole": "534.2 (0.90), 536.9 (0.84), 545.5 (0.36)", "r²SCAN, half a hole": "537.0 (1.01), 545.2 (0.42)", "LAK, whole hole": "534.2 (0.89), 536.8 (0.81), 545.4 (0.36)"}, "edge_eV": {"r²SCAN, whole hole": 532.02, "r²SCAN, half a hole": 531.96, "LAK, whole hole": 531.99}, "mean_energy_eV": {"r²SCAN, whole hole": 538.47, "r²SCAN, half a hole": 538.72, "LAK, whole hole": 538.45}}, "run_times": ["r²SCAN ground state, with core levels and field gradients, in VASP (180 atoms): 1,201 s on 16 vCPUs (AMD EPYC).", "r²SCAN single point with a core hole, and its absorption at that density, in VASP, 8 runs (180 atoms): 1,820 to 3,774 s each on 16 vCPUs (AMD EPYC, Intel Xeon).", "r²SCAN single point with half a core hole, and its absorption at that density, in VASP, 8 runs (180 atoms): 1,812 to 3,448 s each on 16 vCPUs (AMD EPYC, Intel Xeon).", "LAK single point with a core hole, and its absorption at that density, in VASP, 8 runs (180 atoms): 2,166 to 7,189 s each on 16 vCPUs (AMD EPYC, Intel Xeon).", "LAK ground state, with core levels and field gradients, in VASP (180 atoms): 1,575 s on 16 vCPUs (AMD EPYC)."]}